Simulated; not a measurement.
{"step": "Co(CH2CHCH)* → Co* + CH2CHCH*", "face": "CoSi₂(110)", "about": "Part of a network of reactions for the thermal atomic layer deposition of CoSi2 on itself. The slab was cut from the crystal at rev-vdW-DF2's lattice (a = 5.349 Å), and is 7.6 Å thick, with its lowest 60% of atoms held and Co and Si outermost. In rev-vdW-DF2 its surface energy is 16% above that of the lowest face that was tried, (111), at chemical potentials midway between those of the film's equilibria with its two neighbouring solids. In rev-vdW-DF2's tests of this slab with Cl, CO and an adatom, a finer k-mesh than the energies' moved an energy of adsorption by up to 0.03 eV (1.8%), a wider cell (where the site was the same) by 0.02 eV (1.3%), and more held layers by 0.03 eV (1.8%), where the percentages are of those energies' mean size.", "method": "Plane-wave PAW DFT in our DFT code. rev-vdW-DF2 made the structures and vibrations, from starts that learned potentials proposed, and r²SCAN+rVV10, optB88-vdW and RPBE are single points on those structures. optB88-vdW is close kin to rev-vdW-DF2, so their agreement shows little, and RPBE has no dispersion, so it binds large fragments too weakly. A star marks what is adsorbed. Each fragment is alone in its cell on a clean face, where a film that grows is crowded and rough. Energies are electronic, with no zero-point energy unless they say so. The slab is Co30Si60, with its lowest 54 atoms held, in a cell of 1.21 nm² by 25 Å, with a dipole correction. Its k-mesh is 2×2 shifted for structures and 3×3 shifted for energies, which are extrapolated from a Gaussian smearing of 0.2 eV. Each energy had a search for lower electronic states. rev-vdW-DF2's also tested for a magnet, and the other methods have spin only where it found one. Wavenumbers are with the slab held still, so by the reduced mass the stretch of a bond to one of its atoms is too low, by up to about half where that atom is much the lighter. Reactants and products are each at their lowest found, and apart, from runs that aren't among those timed here. Atoms count as bonded within 1.22 times the sum of their covalent radii plus 0.1 Å, and hollows of different stacking aren't told apart.", "search": "The learned potential PET-MAD began 32 scans, and refined the lowest, which it also tried at 24 other places. Another learned potential climbed from 32 copies of the lowest tops. A second search began from a low pose of Co(CH2CHCH)* that DFT had relaxed. DFT tried 4 of the lowest paths, and a lower one may exist. Moves between sites and conformers are taken to be faster than the step. One calculator jumped between all these structures, which is the likely cause of any warning on its trajectory's energy.", "known_errors": ["Against 15 barriers of small molecules on Ru, Rh, Ir and NiAl, derived from measurements (three are those of functionals that match molecular beams, one of them RPBE), the mean absolute error was 0.41 eV (46% of the mean size) in rev-vdW-DF2, 0.50 (55%) in r²SCAN+rVV10, 0.35 (39%) in optB88-vdW and 0.16 (18%) in RPBE. On average rev-vdW-DF2 put the 7 from the gas 0.56 eV (77%) too low, the 5 splittings on the surface 0.29 eV (31%) too low and the 3 recombinations 0.28 eV (22%) too high. In rev-vdW-DF2, 29 differences between them of over 0.2 eV (0.87 on average) were 58% off, and 86% had the right sign. So rev-vdW-DF2 missed our pass mark (0.2 eV and 25%, with differences under 50% off and 85% right in sign). RPBE met it. Trends between faces are barely tested. No measured case had a halogen, a precursor or a large ligand, or was on Mo or a silicide.", "In all 26 whole reactions that were checked against tabulated enthalpies (of metal halides, carbonyls and RuO₄), all four methods put the way from the gaseous precursor to the film too far uphill, by a mean 1.6 to 1.9 eV a molecule (47% to 57% of the mean size). Their spread doesn't show this error, and how it's shared among the steps is unknown.", "A random 162 steps were searched again on PET-MAD alone, about three times as hard and from another seed. In rev-vdW-DF2 its top was over 0.1 eV lower (about 14% of a typical barrier) in 24, and that much higher in 11. Only 10 of the lower ones were converged saddles that lead to the products, and those were at most 0.5 eV lower.", "As a test of the program alone, VASP made r²SCAN+rVV10 single points on the same structures for 1099 steps of smaller fragments without spin. Its barriers differed from our DFT code's by a mean 0.004 eV (0.6% of their mean size), and by at most 0.03."], "outcome": "On the lowest proposed path DFT found no saddle, and its start relaxed straight to the products. The top is no stationary point: DFT relaxed it with its reacting coordinates held where PET-MAD's path was highest, and with springs on any other bond within the adsorbate that was about to part.", "top_above_the_reactants_eV": {"r²SCAN+rVV10": 0.42, "optB88-vdW": 0.38, "RPBE": 0.26}, "reaction_energy_eV": {"rev-vdW-DF2": -0.74, "r²SCAN+rVV10": -0.85, "optB88-vdW": -0.72, "RPBE": -0.82, "range": "0.13 eV, 17% of their mean size (0.13 eV without RPBE)", "signs": "agree"}, "rates": {"about": "By transition-state theory, at kT/h over the highest in free energy of the top and the two sides, with no tunnelling, diffusion or count of equivalent paths. Where two fragments meet, a constant is per site, and is to be multiplied by both coverages. The adsorbate's atoms vibrate harmonically on a rigid slab, with imaginary modes and those under 50 cm⁻¹ raised to that, which understates the entropy of what is loosely bound.", "°C": [200, 300, 400], "forward": {"rev-vdW-DF2_zero_point_change_to_the_top_eV": 0.0, "rev-vdW-DF2_prefactor_over_the_top_at_300_°C_per_s": "7.8e+12", "log10_rate_constant_per_s": {"rev-vdW-DF2": [8.1, 9.0, 9.6], "r²SCAN+rVV10": [8.4, 9.2, 9.8], "optB88-vdW": [8.8, 9.6, 10.1], "RPBE": [10.0, 10.6, 10.9], "range": [1.9, 1.6, 1.3], "range_without_RPBE": [0.7, 0.6, 0.5]}}, "backward": {"rev-vdW-DF2_zero_point_change_to_the_top_eV": -0.02, "rev-vdW-DF2_prefactor_over_the_top_at_300_°C_per_s": "8.4e+12", "log10_rate_constant_per_s": {"rev-vdW-DF2": [0.5, 2.7, 4.2], "r²SCAN+rVV10": [-0.5, 1.9, 3.6], "optB88-vdW": [1.3, 3.4, 4.8], "RPBE": [1.5, 3.5, 4.9], "range": [2.0, 1.6, 1.3], "range_without_RPBE": [1.8, 1.5, 1.2]}}}, "in_rev-vdW-DF2": {"apart": {"Co(CH2CHCH)*": "Co to 4 Co and 6 Si; C to 1 Co and 1 Si; C to 1 Si", "Co*": "Co to 4 Co and 6 Si", "CH2CHCH*": "C to 1 Co and 1 Si; C to 1 Co; C to 1 Si"}, "along_the_path": {"top": {"eV_against_the_top_on_the_structures_mesh": 0.0, "parting_Co1–C2_Å": 3.27, "bonded": "Co to 4 Co and 6 Si; C to 1 Si (×2)"}, "after": {"eV_against_the_top_on_the_structures_mesh": -0.41, "parting_Co1–C2_Å": 2.73, "bonded": "Co to 4 Co and 6 Si; C to 1 Co and 1 Si; C to 1 Co; C to 1 Si"}}, "at_the_top": {"bonds_to_the_slab_Å": {"Co1–Si(s)": [2.29, 2.32, 2.35, 2.36, 2.36, 2.37], "Co1–Co(s)": [2.54, 2.6, 2.6, 2.64], "C2–Si(s)": [1.89], "C6–Si(s)": [1.94]}, "own_bonds_Å": {"C2–H3": 1.09, "C2–C4": 1.35, "C4–H5": 1.1, "C4–C6": 1.51, "C6–H7": 1.11, "C6–H8": 1.1}, "bader_charge_e": -1.53, "bader_charges_e": {"Co1": -0.32, "C2": -0.69, "H3": 0.04, "C4": -0.03, "H5": 0.03, "C6": -0.62, "H7": 0.03, "H8": 0.03}, "work_function_eV": {"clean": 5.09, "with_it": 4.68}, "d_band_centre_of_the_bonded_atoms_when_clean_eV": -1.32, "largest_move_of_a_slab_atom_Å": 0.36, "wavenumbers_cm-1": "47i 141 166 218 221 236 298 422 525 591 682 730 902 923 1072 1093 1178 1278 1361 1518 2900 2936 3004 3054", "structure_Å": "Co1 0.00 0.00 -0.12; C2 2.19 -0.91 2.13; H3 1.33 -1.06 2.79; C4 3.35 -0.44 2.66; H5 3.38 -0.22 3.73; C6 4.62 -0.16 1.90; H7 5.42 -0.84 2.24; H8 4.97 0.86 2.12; Co(s) -0.62 1.77 -1.92; Co(s) 0.72 -1.76 -1.80; Si(s) 1.32 0.51 -1.96; Si(s) -1.28 -0.46 -1.96; Co(s) 2.37 1.17 -0.05; Co(s) -2.45 -0.86 -0.02; Si(s) -1.90 1.40 0.10; Si(s) -0.63 -2.27 0.02; Si(s) 0.38 2.32 0.13; Si(s) 2.02 -1.14 0.26; Si(s) 4.33 -0.38 0.00"}}, "notes": ["Another path has a saddle in rev-vdW-DF2, at +0.11 eV from this top."], "run_times": ["a search for a fragment's poses with the learned potential PET-MAD (98 atoms): 1,135 s on 16 vCPUs (Intel Xeon).", "a search for a step's saddles with the learned potential PET-MAD, 2 runs (98 atoms): 1,176 to 1,724 s each on 16 vCPUs (Intel Xeon).", "rev-vdW-DF2 search for a saddle and its ends in our DFT code, with the learned potential PET-MAD choosing the steps, 3 runs (98 atoms): 658 to 3,810 s each on 16 vCPUs (AMD EPYC, Intel Xeon).", "rev-vdW-DF2 relaxation of a slab in our DFT code (90 atoms): 25 s on 16 vCPUs (AMD EPYC).", "rev-vdW-DF2 single point on a slab in our DFT code, with a search for lower electronic states, 3 runs (90 to 98 atoms): 59 to 470 s each on 16 vCPUs (AMD EPYC, Intel Xeon).", "r²SCAN+rVV10 single point on a slab in our DFT code, with a search for lower electronic states, 2 runs (90 to 98 atoms): 132 to 169 s each on 16 vCPUs (AMD EPYC).", "optB88-vdW single point on a slab in our DFT code, with a search for lower electronic states, 2 runs (90 to 98 atoms): 50 to 154 s each on 16 vCPUs (AMD EPYC, Intel Xeon).", "RPBE single point on a slab in our DFT code, with a search for lower electronic states, 2 runs (90 to 98 atoms): 38 to 44 s each on 16 vCPUs (AMD EPYC).", "searches for saddles and their ends with a learned potential, and not DFT (98 atoms): 79 s on one shared H100.", "rev-vdW-DF2 force constants of an adsorbate by finite differences in our DFT code, 2 runs (98 atoms): 481 to 1,448 s each on 16 vCPUs (AMD EPYC, Intel Xeon)."]}